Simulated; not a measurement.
{"formula": "Bi6PuO12", "space_group": "P-1", "property": "magnetic ground state among collinear orders", "method": {"name": "r²SCAN+U (U = 1 eV on Pu)", "program": "dft", "known_error": "Our tests don't give its error for the magnetic order of a compound of Np or Pu, and it can choose the wrong order, or give one to a crystal that really has none."}, "notes": ["The moments are spins alone, and a site's is that within a sphere whose radius is about 0.4 of its atom's shortest bond.", "A label such as O2 counts that element's sites, in the structure's order.", "The values with spin–orbit coupling rest on a further run, with no atom moved and the spins started along c. All the others leave it out. A small change in an actinide's spin doesn't show that the coupling matters little.", "The moments on plutonium are the spins alone, without the orbital moment, which opposes the spin and is usually as large or larger. The real moments on plutonium, and their order, may be quite different, or they may vanish."], "caution": "Some of these results are doubtful; see the notes after them.", "structure": {"cell": {"a": 6.798, "b": 6.839, "c": 6.986, "alpha": 96.99, "beta": 102.07, "gamma": 100.82}, "sites": [["Bi", "2i", 0.1698, 0.5969, 0.3173], ["Bi", "2i", 0.2871, 0.1406, 0.5823], ["Bi", "2i", 0.4189, 0.6932, 0.856], ["Pu", "1a", 0, 0, 0], ["O", "2i", 0.0128, 0.7297, 0.932], ["O", "2i", 0.0898, 0.9549, 0.313], ["O", "2i", 0.1626, 0.396, 0.5321], ["O", "2i", 0.316, 0.0877, 0.9878], ["O", "2i", 0.4239, 0.5497, 0.1722], ["O", "2i", 0.4444, 0.7794, 0.5544]], "relaxed_in": "r²SCAN+U (U = 1 eV on Pu)", "starting_structure": "a calculated one from the Alexandria database"}, "values": {"magnetic_order": "ferromagnetic", "kind_of_order_is_decided_in_this_method": true, "net_moment_μB_per_formula_unit": 2.0, "magnetisation_T": 0.076, "site_moments_μB": {"Pu": 1.89, "O2": -0.03, "O4": -0.04, "O1": -0.12}, "with_spin_orbit": {"sizes_of_spin_moments_μB": {"Pu": 1.72}, "net_spin_moment_μB_per_formula_unit": 1.87}, "without_it_on_the_same_k_points": {"sizes_of_spin_moments_μB": {"Pu": 1.89}, "net_spin_moment_μB_per_formula_unit": 2.0}, "list_of_orders": [{"order": "spins opposed in all of the Pu–Pu pairs at 6.80 Å, none at 6.84 Å and all at 6.99 Å", "energy_meV_per_magnetic_atom": -0.1}, {"order": "parallel spins", "energy_meV_per_magnetic_atom": 0}, {"order": "spins opposed in none of the Pu–Pu pairs at 6.80 Å, all at 6.84 Å and all at 6.99 Å", "energy_meV_per_magnetic_atom": 0.4}, {"order": "spins opposed in none of the Pu–Pu pairs at 6.80 Å, all at 6.84 Å and none at 6.99 Å", "energy_meV_per_magnetic_atom": 0.4}]}, "ground_state": {"method": "r²SCAN+U", "program": "dft", "energy_above_hull_meV_per_atom": 26}, "notes_on_the_results": {"notes": ["By their coarse meshes of k-points, the list's energies can be several meV off.", "The lowest orders that were compared lie within 1 meV per magnetic atom of each other, so in this method the crystal would order only below about 10 K, if at all, unless other pairs of spins couple more strongly.", "The crystal's relaxation began in space group R-3 with 19 atoms in the primitive cell, and didn't keep that symmetry.", "This is the lowest state found from ten collinear starts. The list's distances and energies, per Pu, are from rougher runs with fewer k-points, on the structure relaxed from parallel spins. With the full k-points, and relaxed only where that promised a gain, the best other state lies 0.7 meV per Pu higher. The list leaves out further states, from +0.8 up.", "The electrons with a U may settle in several states, and this is the lowest that a search found in this cell. The orbitals with a U have less symmetry than the starting structure, and the atoms were free to follow. An order of f orbitals can distort a crystal far more here than it really does."]}}